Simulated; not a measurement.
{"formula": "NaAsF6", "space_group": "Fm-3m", "property": "Bader charges", "method": {"name": "r²SCAN, with Bader's analysis of the density", "program": "our DFT code", "known_error": "In our tests on over 100 crystals, our DFT code's and VASP's mean charges of an element differed by 0.01 e in the median, and by about 0.3 e at most, in perchlorates, where our DFT code's match a calculation with all the electrons."}, "notes": ["A Bader charge is not an oxidation state: in a salt it's usually smaller, and in an alloy it also counts how the atoms share the space.", "Our own script averages the atoms' charges, and gives any maximum of the density on a bond between two like atoms of a non-metal or metalloid to those atoms.", "The remaining notes are on the crystal's structure and ground state.", "A real form can lie above another if it is made at high pressure or temperature. DFT can also misrank two forms, as r²SCAN puts rutile above anatase, and hcp Co above bcc.", "The gap of a halide in r²SCAN is typically 25 to 35% too narrow, by our tests."], "caution": "The crystal's structure or ground state is in some doubt; see the notes after the results.", "values": {"mean_charges_e": {"Na": 0.93, "As": 3.3, "F": -0.71}, "mean_basin_volumes_Å3": {"Na": 8.3, "As": 5.0, "F": 16.2}}, "structure": {"cell": {"a": 8.009}, "sites": [["Na", "4a", 0, 0, 0], ["As", "4b", 0.5, 0.5, 0.5], ["F", "24e", 0.2833, 0, 0]], "relaxed_in": "r²SCAN", "starting_structure": "a calculated one from the Materials Project"}, "ground_state": {"method": "r²SCAN", "program": "our DFT code", "energy_above_hull_meV_per_atom": 10, "magnetic_order": "none"}, "notes_on_the_results": {"notes": ["The basins leave out 14% of the cell, where the density is under 0.001 electrons per bohr³.", "The remaining notes are on the crystal's structure and ground state.", "The crystal lies 10 meV per atom above another structure of this formula, one from the Materials Project in space group R-3."]}, "run_times": {"this_property": ["Our DFT code, r²SCAN single point with Bader charges (8 atoms, 7×7×7 k-mesh): 6 s on 4 vCPUs (AMD EPYC)."]}}